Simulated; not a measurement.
{"formula": "KMnPuS3", "space_group": "Cmcm", "property": "effective masses", "method": {"name": "r²SCAN+rVV10 without spin–orbit coupling or phonons, as the bare bands' conductivity masses, averaged over each edge's carriers at 300 K", "program": "The DFT code and BoltzTraP2 26.3.1"}, "notes": ["A carrier's mass is the harmonic mean over directions.", "The distance to the next band is the least at one k-point, among the states within 0.1 eV of the edge.", "The moments are held in their order, which a real crystal may have lost at 300 K. Another order, even of nearly the same energy, can halve or double a heavy mass.", "Values are capped at 50 mₑ. A heavier mass is only rough, and the interpolation's noise can make it far too light.", "In reality an actinide's 5f bands are much changed by spin–orbit coupling and by correlation, which are left out, so the figures for any edge that is made of them are only a rough guide.", "The remaining notes are on the crystal's structure and ground state.", "A partly filled 5f shell has several states in r²SCAN, and a calculation can end in one that is up to 0.1 eV per atom above the lowest, with another gap and another ranking of the magnetic orders.", "r²SCAN puts the filled 5f levels of plutonium too high and the empty ones too low, so the real gap may be much wider than r²SCAN's.", "With spin–orbit coupling a gap in r²SCAN+rVV10 is usually too narrow, so it needn't be nearer the real one than the gap without.", "r²SCAN+rVV10 can choose the wrong magnetic order, or give one to a crystal that really has none."], "caution": "Some of these results are doubtful; see the notes after them.", "values": {"electron_mass_mₑ": 9.5, "electron_masses_by_direction_mₑ": {"along c": 5.5, "along a": 8.1, "along b": "over 50"}, "electron_density_of_states_mass_mₑ": 12, "effective_density_of_conduction_states_at_300_K_per_cm3": 1e+21, "distance_to_the_next_conduction_band_of_its_spin_eV": 0.0, "hole_mass_mₑ": 9.5, "hole_masses_by_direction_mₑ": {"along c": 3.4, "along a": 44, "along b": "over 50"}, "hole_density_of_states_mass_mₑ": 9.5, "effective_density_of_valence_states_at_300_K_per_cm3": 7.3e+20, "distance_to_the_next_valence_band_of_its_spin_eV": 0.0}, "structure": {"cell": {"a": 4.095, "b": 13.695, "c": 10.856}, "sites": [["K", "4c", 0, 0.2564, 0.25], ["Mn", "4c", 0, 0.5349, 0.25], ["Pu", "4a", 0, 0, 0], ["S", "4c", 0, 0.9388, 0.25], ["S", "8f", 0, 0.3727, 0.5685]], "relaxed_in": "r²SCAN+rVV10", "starting_structure": "a calculated one from the Alexandria database"}, "ground_state": {"method": "r²SCAN+rVV10", "program": "dft", "energy_above_hull_meV_per_atom": 33, "magnetic_order": "antiferromagnetic"}, "notes_on_the_results": {"notes": ["Electrons: 5.51 mₑ along c, 8.13 along a and 91 along b, with a harmonic mean of 9.51. Their density-of-states mass, with all bands and valleys, is 11.9 mₑ. Two bands of one spin meet at the edge, to within 5 meV.", "Holes: 3.43 mₑ along c, 44.0 along a and 1300 along b, with a harmonic mean of 9.53. Their density-of-states mass, with all bands and valleys, is 9.46 mₑ. At the edge's own wavevector, the next band of its spin lies 0.12 eV lower. Among the states within 0.1 eV of the edge, that vertical distance falls to zero.", "The gap of these bands, 0.74 eV, is well under HSE06's, 2.60, so their edges may be other states than the real ones, or have other shapes.", "The magnetic cell is twice as large as the crystal's primitive cell. That folds the bands, so the next band can be the same one, brought from another wavevector.", "The remaining notes are on the crystal's structure and ground state.", "The ground state's moments on plutonium are the spins alone, without the orbital moments that spin–orbit coupling brings. The real moments on plutonium, and their order, may be quite different, or they may vanish."], "on_the_method": {"known_error": "We have no test on magnets or on bands as narrow as its electrons' and holes', whose masses depend strongly on the functional, and whose real carriers often hop as small polarons."}}, "run_times": {"this_property": ["r²SCAN+rVV10 single point with band energies, 6 runs (24 atoms, 72 k-points, spin-polarised): from 67 s (bands at 32 k-points) to 9.2 min (bands at 320 k-points) on 16 vCPUs, summing to 37 min.", "BoltzTraP2, band interpolation and Boltzmann transport (24 atoms, 20 bands, 463 irreducible k-points): 5 s on 4 vCPUs (AMD EPYC).", "Together these used 9.9 vCPU-hours."]}}